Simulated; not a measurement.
{"formula": "Cu2Sb2S5", "space_group": "C2/m", "property": "orbital make-up of the electronic states", "method": {"name": "r²SCAN+rVV10, with Löwdin's projections of the states", "program": "our DFT code", "known_error": "In our tests on 61 crystals, our DFT code and VASP agreed within 0.05 eV on a centre and 1 point on a share nine times in ten, but another choice of orbitals often changes a share by 10 to 60% of itself, and typically moves a centre by 0.1 eV, or by 0.3 for an early metal's d and 0.7 for a metal's p."}, "notes": ["Our DFT code projects the states on free atoms' orbitals, made orthogonal by Löwdin's method, and our own script averages over energy, so counts and shares are approximate.", "A shell's centre is the mean energy of the middle 80% of its filled states, over all its element's atoms, and its marks are the means around their 10% and 90% points. Its count includes its share of the bonds, so a formally empty shell has one too.", "Energies are from the Fermi level, and states are counted down to −12 eV, or −17 for Sb 5s, Sb 5p and S 3p. A shell may have gaps between its marks, so its centre is a mean and needn't be a level. Weight in a distant band can pull a mark far out, and the centre too.", "Densities of states are of both spins, and are converged to about 5%, except beside narrow peaks and in dips. Those at the Fermi level are averaged over about 0.1 eV, so beside a steep edge they take in its tail.", "The rest of the states lies in shells that aren't named, such as most elements' outer s, or in no orbital, as between the atoms. Most metals' empty p shells aren't projected on, so their neighbours' counts and shares take in part of that weight.", "These states are calculated without spin–orbit coupling, which would split Sb 5p."], "values": {"filled_shells": {"Cu 3d": {"electrons_per_atom": 9.5, "centre_eV": -2.54, "lower_mark_eV": -4.2, "upper_mark_eV": -1.0}, "Sb 5s": {"electrons_per_atom": 1.8, "centre_eV": -8.72, "lower_mark_eV": -14.2, "upper_mark_eV": -1.9}, "Sb 5p": {"electrons_per_atom": 2.5, "centre_eV": null, "lower_mark_eV": null, "upper_mark_eV": -1.4}, "S 3p": {"electrons_per_atom": 4.6, "centre_eV": -3.15, "lower_mark_eV": -6.0, "upper_mark_eV": -0.6}}, "states_at_the_fermi_level_per_eV_per_atom": 0.55, "mean_states_per_eV_per_atom_in_ranges_from_the_fermi_level": {"−1.5 to 0 eV": 0.77, "−0.3 to 0 eV": 0.73, "0 to 0.3 eV": 0.39, "0 to 1.5 eV": 0.15}, "shares_at_the_fermi_level_percent": {"S 3p": 61, "Cu 3d": 28, "Sb 5p": 4, "Sb 5s": 4, "the rest": 3}, "states_at_the_fermi_level_per_eV_per_atom_of_its_element": {"Cu 3d": 0.68, "Sb 5s": 0.097, "Sb 5p": 0.11, "S 3p": 0.61}}, "structure": {"cell": {"a": 16.804, "b": 3.809, "c": 6.151, "beta": 98.48}, "sites": [["Cu", "4i", 0.128, 0, 0.8935], ["Sb", "4i", 0.4271, 0, 0.6702], ["S", "2a", 0, 0, 0], ["S", "4i", 0.1512, 0, 0.5417], ["S", "4i", 0.3315, 0, 0.9372]], "relaxed_in": "r²SCAN+rVV10", "starting_structure": "a calculated one from the Alexandria database"}, "ground_state": {"method": "r²SCAN+rVV10", "program": "our DFT code", "energy_above_hull_meV_per_atom": 103, "magnetic_order": "none"}, "notes_on_the_results": {"notes": ["Part of Sb 5p lies far down, among the s bands, which pull its lower mark down to −12.8 eV, and can pull its centre too, which comes out at −4.79 eV, so neither is given as a value.", "Within 1.5 eV of the Fermi level the density of states, per eV and atom and averaged over about 0.1 eV, is highest (0.97) at −1.25 eV. Unaveraged, it is under 0.002, as in a gap or a very light band, from about +0.78 to +1.43 eV."]}, "run_times": {"this_property": ["Our DFT code, r²SCAN+rVV10 single point with density of states (9 atoms, 600 k-points, 3,564-point k-mesh for the density of states): 47 s on 16 vCPUs (AMD EPYC)."]}}